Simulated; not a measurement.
{"formula": "Pr5B2C5", "space_group": "P4/ncc", "property": "plasma frequency and Fermi velocity", "method": {"name": "r²SCAN", "program": "Our DFT code and BoltzTraP2 26.3.1", "known_error": "In our tests on 28 metals, its plasma frequencies missed the measured ones by 13% in the median and were mostly too high, most of all in the magnets Fe and FeSn, at 1.7 and 2.6 times the measured."}, "notes": ["BoltzTraP2 interpolated the bands from 1188 irreducible k-points. The sums over the Fermi surface are at 300 K, without spin–orbit coupling. The plasma frequency is Drude's, unscreened. All electrons are taken to have one mean free path λ, which isn't calculated. Correlations that make electrons heavier are left out.", "The remaining notes are on the crystal's structure and ground state.", "Pr is calculated as trivalent, with its 4f electrons held in the core, so their moment and levels are left out. Its PAW file is pslibrary's, regenerated with an added f projector that was set by agreement with VASP."], "caution": "The crystal's structure or ground state is in some doubt; see the notes after the results.", "values": {"plasma_frequency_eV": 2.03, "rms_fermi_velocity_1e5_m_per_s": 2.9, "resistivity_times_mean_free_path_1e-16_ohm_m2": 36.6, "lowest_plasma_frequency_eV": 1.66, "highest_plasma_frequency_eV": 2.19, "resistivity_times_mean_free_path_along_best_axis_1e-16_ohm_m2": 31.6, "resistivity_times_mean_free_path_along_worst_axis_1e-16_ohm_m2": 53.3}, "structure": {"origin_choice": 2, "cell": {"a": 8.692, "c": 11.072}, "sites": [["Pr", "4c", 0.25, 0.25, 0.1441], ["Pr", "16g", 0.0361, 0.6571, 0.1015], ["B", "8f", 0.0939, 0.9061, 0.25], ["C", "4c", 0.25, 0.25, 0.405], ["C", "16g", 0.0506, 0.6455, 0.8707]], "relaxed_in": "r²SCAN", "starting_structure": "a measured one from the Crystallography Open Database"}, "ground_state": {"method": "r²SCAN", "program": "our DFT code", "energy_above_hull_meV_per_atom": 9, "magnetic_order_without_4f_moments": "none"}, "notes_on_the_results": {"notes": ["The plasma frequency is 2.19 eV in the ab plane and 1.66 along c, with a root mean square of 2.03. On their own k-mesh, these sums have 0.33 states per eV and atom at the Fermi level.", "The resistivity times λ is 31.6 × 10⁻¹⁶ Ω m² in the ab plane and 53.3 along c, with a harmonic mean of 36.6.", "The remaining notes are on the crystal's structure and ground state.", "Its volume ends 7% larger than in the measured structure from which it began, which is beyond the usual error."]}, "run_times": {"this_property": ["Our DFT code, r²SCAN single point with band energies, 12 runs (48 atoms, 64 k-points): from 23 s (bands at 18 k-points) to 3.7 min (bands at 320 k-points) on 16 vCPUs (AMD EPYC), summing to 24 min.", "BoltzTraP2, band interpolation and Boltzmann transport, 6 runs (48 atoms): from 2 s (10 bands, 18 irreducible k-points) to 11 s (11 bands, 1,188 irreducible k-points) on 4 vCPUs (AMD EPYC), summing to 26 s.", "Together these used 6.4 vCPU-hours."]}}